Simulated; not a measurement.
{"formula": "K2Cr2UTe6", "space_group": "C2/m", "property": "effective masses", "method": {"name": "r²SCAN+rVV10 without spin–orbit coupling or phonons, as the bare bands' conductivity masses, averaged over each edge's carriers at 300 K", "program": "The DFT code and BoltzTraP2 26.3.1", "known_error": "We have no test on magnets or on f bands, whose masses depend strongly on the functional."}, "notes": ["A carrier's mass is the harmonic mean over directions.", "The distance to the next band is the least at one k-point, among the states within 0.1 eV of the edge.", "A density-of-states mass is that of one band with both spins which would hold as many carriers.", "The moments are held in their order, which a real crystal may have lost at 300 K. Another order, even of nearly the same energy, can halve or double a heavy mass.", "Values are capped at 50 mₑ. A heavier mass is only rough, and the interpolation's noise can make it far too light.", "In reality an actinide's 5f bands are much changed by spin–orbit coupling and by correlation, which are left out, so the figures for any edge that is made of them are only a rough guide.", "Coordinates of k are in the reciprocal axes of the conventional cell.", "The remaining notes are on the crystal's structure and ground state.", "A partly filled 5f shell has several states in r²SCAN, and a calculation can end in one that is up to 0.1 eV per atom above the lowest, with another gap and another ranking of the magnetic orders.", "The ground state's moments on uranium are the spins alone, without the orbital moments that spin–orbit coupling brings. The real moments on uranium, and their order, may be quite different, or they may vanish.", "The ground state's two gaps alone don't show whether spin–orbit coupling has inverted the bands.", "r²SCAN+rVV10 can choose the wrong magnetic order, or give one to a crystal that really has none."], "caution": "Some of these results are doubtful; see the notes after them.", "structure": {"cell": {"a": 7.033, "b": 12.513, "c": 8.585, "beta": 104.83}, "sites": [["K", "4g", 0, 0.1568, 0], ["Cr", "4h", 0, 0.3337, 0.5], ["U", "2c", 0, 0, 0.5], ["Te", "4i", 0.3046, 0, 0.3044], ["Te", "8j", 0.2391, 0.1809, 0.6938]], "relaxed_in": "r²SCAN+rVV10", "starting_structure": "a calculated one from the Alexandria database"}, "values": {"electron_mass_mₑ": 1.2, "electron_masses_by_direction_mₑ": {"along a": 0.7, "along b": 0.92, "normal to the ab plane": 12}, "electron_density_of_states_mass_mₑ": 1.5, "effective_density_of_conduction_states_at_300_K_per_cm3": 4.8e+19, "conduction_bottom_at": "near k = (0.6, 0, −0.18)", "distance_to_the_next_conduction_band_of_its_spin_eV": 0.47, "distance_to_the_conduction_bottom_of_the_other_spin_eV": 1.2, "hole_mass_mₑ": 1.3, "hole_masses_by_direction_mₑ": {"along b": 0.48, "along a": 3.8, "normal to the ab plane": "over 50"}, "hole_density_of_states_mass_mₑ": 2.1, "effective_density_of_valence_states_at_300_K_per_cm3": 7.7e+19, "valence_top_at": "Γ", "distance_to_the_next_valence_band_of_its_spin_eV": 0.13, "distance_to_the_valence_top_of_the_other_spin_eV": 0.09}, "ground_state": {"method": "r²SCAN+rVV10", "program": "dft", "energy_above_hull_meV_per_atom": 32, "magnetic_order": "ferromagnetic", "kind_of_order_is_decided_in_this_method": false}, "notes_on_the_results": {"notes": ["Spin–orbit coupling, which is left out, takes much of r²SCAN+rVV10's gap, so the real masses may be far from these, and even several times lighter.", "Holes, whose edge lies at Γ: 0.48 mₑ along b, 3.76 along a and 100 normal to the ab plane, with a harmonic mean of 1.27. Their density-of-states mass, that of one band with both spins which would hold as many carriers as all their valleys do, is 2.10 mₑ. At the edge's own wavevector, the next band of its spin lies 0.24 eV lower. Among the states within 0.1 eV of the edge, that vertical distance falls to about 0.13 eV. The other spin's edge lies about 0.09 eV lower.", "HSE06 puts the conduction bottom near k = (0.67, 0, −0.33), so the electrons' masses may differ from these.", "The gap of these bands, 0.28 eV, is well under HSE06's, 0.84, so their edges may be other states than the real ones, or have other shapes.", "The real crystal may be a metal, without these band edges.", "The remaining notes are on the crystal's structure and ground state.", "The magnetic order is undecided, since the lowest states are too close to rank with confidence.", "Calculated moments can open a gap as narrow as this crystal's in one that is really a metal, as r²SCAN's do in TaSe₂, though a real gap may also be wider."]}, "run_times": {"this_property": ["r²SCAN+rVV10 single point with band energies, 7 runs (11 atoms, 144 k-points, spin-polarised): from 27 s (bands at 2 k-points) to 66 s (bands at 320 k-points) on 16 vCPUs (Intel Xeon), summing to 5.9 min.", "BoltzTraP2, band interpolation and Boltzmann transport (11 atoms, 7 bands, 589 irreducible k-points): 34 s on 4 vCPUs (AMD EPYC).", "Together these used 97 vCPU-minutes."]}}